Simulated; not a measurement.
{"formula": "Ge3SiO8", "space_group": "P3_221", "property": "effective masses", "method": {"name": "r²SCAN without spin–orbit coupling or phonons, as the bare bands' conductivity masses, averaged over each edge's carriers at 300 K", "program": "The DFT code and BoltzTraP2 26.3.1", "known_error": "We have no test on bands as narrow as its holes', whose masses depend strongly on the functional, and whose real carriers often hop as small polarons, while in our tests the electrons' masses of 12 semiconductors were 8% off HSE06's."}, "notes": ["A carrier's mass is the harmonic mean over directions.", "The distance to the next band is the least at one k-point, among the states within 0.1 eV of the edge.", "The remaining notes are on the crystal's structure and ground state.", "The gap in r²SCAN is typically 20 to 30% too narrow, by our tests."], "values": {"electron_mass_mₑ": 0.47, "electron_masses_by_direction_mₑ": {"in the ab plane": 0.49, "along c": 0.44}, "electron_density_of_states_mass_mₑ": 0.47, "effective_density_of_conduction_states_at_300_K_per_cm3": 8e+18, "conduction_bottom_at": "Γ", "distance_to_the_next_conduction_band_eV": 1.5, "hole_mass_mₑ": 14, "hole_masses_by_direction_mₑ": {"in the ab plane": 29, "along c": 6.8}, "hole_density_of_states_mass_mₑ": 16, "effective_density_of_valence_states_at_300_K_per_cm3": 1.5e+21, "valence_top_at": "K", "distance_to_the_next_valence_band_eV": 0.0}, "structure": {"cell": {"a": 9.944, "c": 5.6}, "sites": [["Ge", "3a", 0.2703, 0, "2/3"], ["Ge", "6c", 0.2274, 0.73, 0.0142], ["Si", "3a", 0.7774, 0, "2/3"], ["O", "6c", 0.0523, 0.7101, 0.109], ["O", "6c", 0.0579, 0.1987, 0.0944], ["O", "6c", 0.1476, 0.4494, 0.4339], ["O", "6c", 0.1943, 0.5485, 0.9233]], "relaxed_in": "r²SCAN", "starting_structure": "an ordered model of a disordered alloy, made by putting other elements into a structure from the Materials Project or the Crystallography Open Database and relaxing it with the learned potential PET-OMat"}, "ground_state": {"method": "r²SCAN", "program": "dft", "energy_above_hull_meV_per_atom": 51, "magnetic_order": "none"}, "run_times": {"this_property": ["r²SCAN single point with band energies, 5 runs (36 atoms, 36 k-points): from 21 s (bands at 24 k-points) to 1.7 min (bands at 320 k-points) on 16 vCPUs (AMD EPYC), summing to 4.9 min.", "BoltzTraP2, band interpolation and Boltzmann transport (36 atoms, 15 bands, 159 irreducible k-points): 5 s on 4 vCPUs (Intel Xeon).", "Together these used 79 vCPU-minutes."]}}